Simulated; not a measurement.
{"formula": "SiC", "crystal": "3C-SiC", "space_group": "F-43m", "property": "how much a point defect lowers the lattice thermal conductivity", "of": {"defect": "Ru on C's site", "site": "4c (0.25, 0.25, 0.25)", "charge": 0, "unpaired_electrons": 0, "guest's_distance_from_that_site_in_r²SCAN_Å": 0.0, "masses_amu": {"Ru": 101.1, "C": 12.0}, "1e20_per_cm3_as_percent_of_the_atoms": 0.1}, "series": ["Defects on C's site in 3C-SiC, at a charge of 0, as scatterers of heat", "Ru on C's site in 3C-SiC, at each charge, as a scatterer of heat", "Ru on C's site in different crystals, at a charge of 0, as a scatterer of heat"], "method": {"programs": "VASP 6.6.1 for the forces, phono3py 4.13 for three-phonon scattering and the Boltzmann equation, FourPhonon 1.3 for four-phonon scattering, and our own scripts for the sum over the three lowest branches, isotope scattering (by Tamura's formula), relaxations, force constants and T-matrix", "steps": ["The defect's spin and starting structure were taken from a separate search of ours in VASP, among several structures. By that search's energies in r²SCAN, set against HSE06's band edges, this is its stable charge for Fermi levels from 0.75 to 2.23 eV above the valence-band top, in a gap of 2.23 eV.", "It was relaxed in r²SCAN in supercells of 64 and 216 sites, and from r²SCAN's structure in HSE06 and in PBEsol in 64, each at that method's own lattice constants. Since one k-point can distort a defect in the small supercell, r²SCAN relaxed it there with 4 symmetric ones, and the force that one alone then leaves was taken out of the other two methods' relaxations. Its distances and stretching constants are given for the large supercell in r²SCAN, and for the small one in the other two.", "In each of those, force constants were calculated for the guest and its first neighbours, and for any far-moved or spin-bearing atoms and their neighbours, by moves of ±0.02 Å, with symmetry used for equivalent atoms. In r²SCAN's small supercell that was done for the nearest 17 atoms, out to about the second neighbours, and every method takes the outer ones' part from there. HSE06 and PBEsol take the change from the small supercell to the large one from r²SCAN. Further out, to about 8 Å, the change in the force constants comes from the defect's strain and the pure crystal's third-order constants.", "Each phonon's rate of scattering is the T-matrix's, which holds to all orders for one defect in an endless crystal (after Mingo and others, 2010). It's averaged over the defect's orientations, multiplied by the concentration, and added to the phonon's other rates. A rate that is given for a frequency is a weighted mean over the phonons within about 12% of it, each scaled to it as the fourth power (or within about 20% and as the square, for the pure crystal's). So near a sharp resonance it can be far from the rate at that very frequency. Mass and bonds interfere, so their separate parts don't add up to the whole. A resonance here is a frequency at which one scattering channel's phase shift rises through an odd multiple of π/2, where that channel scatters as strongly as it can. It may be sharp or very broad, and is counted only if the shift goes on by at least 0.1π before it falls back. The shifts are found with the crystal's spectrum smoothed over about 0.2% of its highest frequency, so a resonance that needs a sharper feature of that spectrum, such as a flat band's edge, isn't counted. In 200 tests on coarser grids of frequencies and wavevectors, 96% gave the same result within 3%. In the others the lowest resonance moved by up to 60%, or was found on only one grid.", "The pure crystal was relaxed in each method, at 0 K and with no thermal expansion. HSE06's was relaxed in r²SCAN with the hybrid's change in the forces and stress added, as found in a supercell of 64 atoms.", "Its harmonic force constants come from moving each atom by ±0.02 Å, in r²SCAN in a supercell of 216 atoms. HSE06's and PBEsol's are those, plus the method's own difference from r²SCAN in 64 atoms. Each supercell has one k-point, away from Γ, and a cutoff of 420 eV. The dipoles' long-range part has VASP's Born charges in PBEsol, and the electronic permittivity in r²SCAN from our DFT code. It's multiplied by 1.02 in HSE06 and 0.92 in PBEsol, as fitted to their distant force constants.", "Its third- and fourth-order constants were fitted to the forces in small, randomly shaken supercells, in r²SCAN and in PBEsol. HSE06 has no fit of its own. It takes r²SCAN's, with the third order multiplied by 1.02, the ratio of the two methods' cubic forces in one shaken supercell.", "The conductivity is the lattice's alone, with three-phonon, four-phonon and natural isotope scattering, and is a mean over directions unless one is named. Relaxation times were summed over a mesh of 29,791 wavevectors, except in the three lowest branches, which our own script summed over 6,000 distinct ones that crowd towards Γ. There the three- and four-phonon rates are interpolated, with the three-phonon ones near Γ calculated on meshes two and four times as fine. For longer waves than were calculated, both are taken to fall as the square of the frequency. What the full solution of the Boltzmann equation adds to the relaxation times' result was taken from a mesh of 9,261 wavevectors, and the tunnelling between branches was added."], "known_error": "This method missed our pass mark against measurements at 300 K. For 11 impurities that give few free carriers, r²SCAN's added thermal resistivity is typically off by a factor of 1.6, either way, where the mark was 1.5. The worst three are off by 2.5 to 3, and the conductivity itself typically by 22%. Of 21 pairs of their samples that differ clearly, 15 are in the right order. A twelfth impurity gave no result. The change in the force constants is cut off beyond the nearest atoms, in every method alike. Against r²SCAN's own forces for a frozen sound wave, on ten dopants, that put the bonds' part of the scattering off by about 10% in the middle of the acoustic band, and by a typical factor of 1.5 (2.7 at worst) at the lowest frequencies tested, either way. Against published calculations of 12 defects, r²SCAN's added resistivity is within 40% for nine. For three shallow dopants it's about two to four times smaller than theirs, which we haven't explained."}, "results": {"r²SCAN": {"mean_conductivity_at_300_K_W_per_m_K": {"pure": 477, "1e17 per cm³": 474, "1e18 per cm³": 456, "1e19 per cm³": 369, "1e20 per cm³": 175, "1e21 per cm³": 46.4}, "defects_per_cm3_that_lower_it_by": {"a tenth": 2.9e+18, "half": 4.9e+19}, "with_1e20_defects_per_cm3": {"fall_at_300_K_percent": 63, "added_thermal_resistivity_at_300_K_m_K_per_kW": 3.6, "conductivity_at_300_K_with_part_of_the_scattering_W_per_m_K": {"the change of mass alone": 184, "the change of the bonds alone": 255}, "other_conductivities_W_per_m_K": {"at 200 K": {"pure": 921, "with_defects": 225}, "at 400 K": {"pure": 317, "with_defects": 145}, "at 600 K": {"pure": 190, "with_defects": 108}, "with boundaries that limit free paths to 20 nm, at 300 K": {"pure": 37.9, "with_defects": 28.9}, "with boundaries that limit free paths to 100 nm, at 300 K": {"pure": 115, "with_defects": 62.8}, "with boundaries that limit free paths to 1000 nm, at 300 K": {"pure": 282, "with_defects": 103}}, "below_which_half_of_the_heat_is_carried_by_relaxation_times_at_300_K": {"frequency_THz": {"pure": 5.7}, "free_path_nm": {"pure": 470}}, "mean_scattering_rates_of_phonons_at_300_K_per_ns": {"2 THz": {"by_the_defects": 1.8, "by_their_mass_alone": 0.82, "by_their_bonds_alone": 0.16, "in_the_pure_crystal": 1.9}, "3 THz": {"by_the_defects": 160, "by_their_mass_alone": 6.2, "by_their_bonds_alone": 0.87, "in_the_pure_crystal": 9.2}, "4 THz": {"by_the_defects": 97, "by_their_mass_alone": 39, "by_their_bonds_alone": 3.5, "in_the_pure_crystal": 8.1}, "6 THz": {"by_the_defects": 40, "by_their_mass_alone": 360, "by_their_bonds_alone": 230, "in_the_pure_crystal": 25}, "8 THz": {"by_the_defects": 130, "by_their_mass_alone": 92, "by_their_bonds_alone": 130, "in_the_pure_crystal": 28}, "12 THz": {"by_the_defects": 120, "by_their_mass_alone": 70, "by_their_bonds_alone": 110, "in_the_pure_crystal": 100}}}, "lowest_resonance": {"frequency_THz": 3.4}, "the_guest's_neighbours": [{"to": "4 Si", "distance_Å": 2.17, "stretching_constant_eV_per_Å2": 19.6}], "C's_neighbours_in_the_pure_crystal": [{"to": "4 Si", "distance_Å": 1.89, "stretching_constant_eV_per_Å2": 10.0}], "principal_stiffnesses_against_moving_that_atom_alone_eV_per_Å2": {"Ru": [27.4, 27.4, 27.4], "C in the pure crystal": [25.4, 25.4, 25.4]}}, "HSE06": {"mean_conductivity_at_300_K_W_per_m_K": {"pure": 517, "1e17 per cm³": 514, "1e18 per cm³": 496, "1e19 per cm³": 402, "1e20 per cm³": 182, "1e21 per cm³": 46.8}, "defects_per_cm3_that_lower_it_by": {"a tenth": 3.2e+18, "half": 4.6e+19}, "with_1e20_defects_per_cm3": {"fall_at_300_K_percent": 65, "added_thermal_resistivity_at_300_K_m_K_per_kW": 3.6, "conductivity_at_300_K_with_part_of_the_scattering_W_per_m_K": {"the change of mass alone": 191, "the change of the bonds alone": 258}, "other_conductivities_W_per_m_K": {"at 200 K": {"pure": 986, "with_defects": 229}, "at 400 K": {"pure": 344, "with_defects": 152}, "at 600 K": {"pure": 207, "with_defects": 115}, "with boundaries that limit free paths to 20 nm, at 300 K": {"pure": 39.1, "with_defects": 29.6}, "with boundaries that limit free paths to 100 nm, at 300 K": {"pure": 121, "with_defects": 65.3}, "with boundaries that limit free paths to 1000 nm, at 300 K": {"pure": 305, "with_defects": 110}}, "below_which_half_of_the_heat_is_carried_by_relaxation_times_at_300_K": {"frequency_THz": {"pure": 5.8}, "free_path_nm": {"pure": 510}}, "mean_scattering_rates_of_phonons_at_300_K_per_ns": {"2 THz": {"by_the_defects": 2.2, "by_their_mass_alone": 0.83, "by_their_bonds_alone": 0.18, "in_the_pure_crystal": 1.9}, "3 THz": {"by_the_defects": 590, "by_their_mass_alone": 6.2, "by_their_bonds_alone": 0.99, "in_the_pure_crystal": 8.5}, "4 THz": {"by_the_defects": 42, "by_their_mass_alone": 39, "by_their_bonds_alone": 4.3, "in_the_pure_crystal": 7.4}, "6 THz": {"by_the_defects": 39, "by_their_mass_alone": 350, "by_their_bonds_alone": 140, "in_the_pure_crystal": 22}, "8 THz": {"by_the_defects": 130, "by_their_mass_alone": 92, "by_their_bonds_alone": 140, "in_the_pure_crystal": 28}, "12 THz": {"by_the_defects": 120, "by_their_mass_alone": 68, "by_their_bonds_alone": 110, "in_the_pure_crystal": 91}}}, "lowest_resonance": {"frequency_THz": 3.1}, "the_guest's_neighbours": [{"to": "4 Si", "distance_Å": 2.15, "stretching_constant_eV_per_Å2": 20.2}], "C's_neighbours_in_the_pure_crystal": [{"to": "4 Si", "distance_Å": 1.88, "stretching_constant_eV_per_Å2": 10.5}], "principal_stiffnesses_against_moving_that_atom_alone_eV_per_Å2": {"Ru": [26.5, 26.5, 26.5], "C in the pure crystal": [26.1, 26.1, 26.1]}}, "PBEsol": {"mean_conductivity_at_300_K_W_per_m_K": {"pure": 463, "1e17 per cm³": 460, "1e18 per cm³": 444, "1e19 per cm³": 361, "1e20 per cm³": 166, "1e21 per cm³": 43.5}, "defects_per_cm3_that_lower_it_by": {"a tenth": 3.3e+18, "half": 4.8e+19}, "with_1e20_defects_per_cm3": {"fall_at_300_K_percent": 64, "added_thermal_resistivity_at_300_K_m_K_per_kW": 3.9, "conductivity_at_300_K_with_part_of_the_scattering_W_per_m_K": {"the change of mass alone": 174, "the change of the bonds alone": 231}, "other_conductivities_W_per_m_K": {"at 200 K": {"pure": 892, "with_defects": 212}, "at 400 K": {"pure": 306, "with_defects": 138}, "at 600 K": {"pure": 182, "with_defects": 103}, "with boundaries that limit free paths to 20 nm, at 300 K": {"pure": 37.5, "with_defects": 28.3}, "with boundaries that limit free paths to 100 nm, at 300 K": {"pure": 113, "with_defects": 61.7}, "with boundaries that limit free paths to 1000 nm, at 300 K": {"pure": 279, "with_defects": 102}}, "below_which_half_of_the_heat_is_carried_by_relaxation_times_at_300_K": {"frequency_THz": {"pure": 5.5}, "free_path_nm": {"pure": 510}}, "mean_scattering_rates_of_phonons_at_300_K_per_ns": {"2 THz": {"by_the_defects": 2.8, "by_their_mass_alone": 0.97, "by_their_bonds_alone": 0.21, "in_the_pure_crystal": 2.6}, "3 THz": {"by_the_defects": 730, "by_their_mass_alone": 7.7, "by_their_bonds_alone": 1.2, "in_the_pure_crystal": 8.7}, "4 THz": {"by_the_defects": 37, "by_their_mass_alone": 54, "by_their_bonds_alone": 5.9, "in_the_pure_crystal": 7.2}, "6 THz": {"by_the_defects": 46, "by_their_mass_alone": 280, "by_their_bonds_alone": 94, "in_the_pure_crystal": 25}, "8 THz": {"by_the_defects": 140, "by_their_mass_alone": 80, "by_their_bonds_alone": 150, "in_the_pure_crystal": 32}, "12 THz": {"by_the_defects": 120, "by_their_mass_alone": 81, "by_their_bonds_alone": 100, "in_the_pure_crystal": 100}}}, "lowest_resonance": {"frequency_THz": 3.1}, "the_guest's_neighbours": [{"to": "4 Si", "distance_Å": 2.17, "stretching_constant_eV_per_Å2": 19.1}], "C's_neighbours_in_the_pure_crystal": [{"to": "4 Si", "distance_Å": 1.89, "stretching_constant_eV_per_Å2": 10.1}], "principal_stiffnesses_against_moving_that_atom_alone_eV_per_Å2": {"Ru": [25.5, 25.5, 25.5], "C in the pure crystal": [24.3, 24.3, 24.3]}}}, "agreement": "At 300 K, 1e20 of these defects per cm³ lower the mean conductivity by 63% in r²SCAN, 65% in HSE06 and 64% in PBEsol. So the methods agree closely on the added resistivity, whose largest value is 1.08 times the smallest. Beside that of the C that it replaces, the guest's mean stiffness is 8% higher in r²SCAN, 1% higher in HSE06 and 5% higher in PBEsol. In every method the change of mass alone scatters more than that of the bonds. The lowest resonance is at 3.4 THz in r²SCAN, 3.1 THz in HSE06 and 3.1 THz in PBEsol.", "structure": {"host": {"cell_in_Å": {"r²SCAN": {"a": 4.354}, "HSE06": {"a": 4.344}, "PBEsol": {"a": 4.358}}, "sites_in_r²SCAN": [["Si", "4a", 0.0, 0.0, 0.0], ["C", "4c", 0.25, 0.25, 0.25]], "starting_structure": "a measured one from the Crystallography Open Database"}, "the_guest's_place_in_r²SCAN_as_fractions_of_the_cell": [0.25, 0.25, 0.25], "nearby_atoms_in_r²SCAN_in_Å_from_the_guest_with_x_along_a_and_y_in_the_plane_of_a_and_b": [["Ru", 0.0, 0.0, 0.0], ["Si", -1.25, -1.25, -1.25], ["Si", 1.25, 1.25, -1.25], ["Si", 1.25, -1.25, 1.25], ["Si", -1.25, 1.25, 1.25], ["C", 2.23, 2.23, 0.0], ["C", -2.23, -2.23, 0.0], ["C", -2.23, 0.01, -2.23], ["C", 0.0, 2.23, -2.23], ["C", 2.23, 0.01, 2.23], ["C", 0.0, -2.23, 2.23], ["C", 2.23, -2.23, -0.01], ["C", 0.01, -2.23, -2.23], ["C", 2.23, 0.0, -2.23], ["C", -2.23, 2.23, -0.01], ["C", -2.23, 0.0, 2.23], ["C", 0.01, 2.23, 2.23]]}, "notes": {"on all the methods": ["These values are for this defect alone, spread at random, with no clusters or precipitates. The higher concentrations may be far more than the crystal can dissolve.", "Spin–orbit coupling is left out.", "In r²SCAN, the added resistivity at 1e20 per cm³ changes by 6.7% without the finest mesh of wavevectors, by relaxation times, and by 2.4% if the second neighbours' own force constants come from the strain alone.", "In the small supercell, one k-point leaves a force of up to 0.15 eV/Å in r²SCAN on the structure that was relaxed with several. So the defect feels its periodic images strongly there, and the other methods' differences from r²SCAN are less sure.", "The pure crystal's own force constants and scattering rates were calculated once beforehand, in 93 core-hours, which the runs below leave out."]}, "run_times": ["r²SCAN relaxation in VASP, 2 runs (64 to 216 atoms): 255 to 579 s each on 32 vCPUs (AMD EPYC, Intel Xeon).", "r²SCAN relaxation in VASP (64 atoms): 44 s on 16 vCPUs (AMD EPYC).", "r²SCAN force constants in VASP (64 atoms): 501 s on 16 vCPUs (AMD EPYC).", "the change in the force constants, and the supercell's stability, 4 runs: 1 to 2 s each on 4 vCPUs (AMD EPYC, Intel Xeon).", "r²SCAN force constants in VASP, 2 runs (216 atoms): 1,151 to 1,771 s each on 32 vCPUs (AMD EPYC).", "the change in the force constants, matched between the supercells, 3 runs: 1 to 2 s each on 4 vCPUs (Intel Xeon).", "the T-matrix, and the Boltzmann equation in phono3py, 3 runs: 318 to 483 s each on 16 vCPUs (AMD EPYC, Intel Xeon).", "the scattering's phase shifts, for any resonances, 3 runs: 79 to 102 s each on 16 vCPUs (Intel Xeon).", "HSE06 relaxation in VASP (64 atoms): 212 s on 16 vCPUs (AMD EPYC).", "HSE06 force constants in VASP (64 atoms): 704 s on 16 vCPUs (AMD EPYC).", "PBEsol relaxation in VASP (64 atoms): 66 s on 16 vCPUs (Intel Xeon).", "PBEsol force constants in VASP (64 atoms): 112 s on 16 vCPUs (Intel Xeon)."]}